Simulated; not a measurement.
{"formula": "RbTlMnCl4", "space_group": "P2_1/m", "property": "effective masses", "method": {"name": "r²SCAN+U+rVV10 without spin–orbit coupling or phonons, as the bare bands' conductivity masses, averaged over each edge's carriers at 300 K", "program": "The DFT code and BoltzTraP2 26.3.1"}, "notes": ["A carrier's mass is the harmonic mean over directions.", "The distance to the next band is the least at one k-point, among the states within 0.1 eV of the edge.", "The masses are averaged over magnetic domains.", "Spin–orbit coupling on its heavy atoms can change the masses markedly.", "The moments are held in their order, which a real crystal may have lost at 300 K. Another order, even of nearly the same energy, can halve or double a heavy mass.", "These masses can depend strongly on the U, and with the same U two codes differed by a quarter in one of our tests. Real carriers in such a crystal may hop as small polarons, which are left out.", "The remaining notes are on the crystal's structure and ground state.", "In our tests on five chlorides and bromides, the gap in r²SCAN with a U was up to 1.5 eV too narrow.", "With spin–orbit coupling a gap in r²SCAN+U+rVV10 is usually too narrow, so it needn't be nearer the real one than the gap without.", "r²SCAN+U+rVV10 can choose the wrong magnetic order, or give one to a crystal that really has none."], "caution": "Some of these results are doubtful; see the notes after them.", "values": {"electron_mass_mₑ": 1.1, "electron_masses_by_direction_mₑ": {"at 4° from [101]": 0.79, "at 20° from a": 0.98, "along b": 2.4}, "electron_density_of_states_mass_mₑ": 1.1, "effective_density_of_conduction_states_at_300_K_per_cm3": 2.8e+19, "distance_to_the_next_conduction_band_of_its_spin_eV": 0.16, "hole_mass_mₑ": 14, "hole_masses_by_direction_mₑ": {"at 7° from c": 7.6, "along b": 19, "at 7° from the normal to the bc plane": 41}, "hole_density_of_states_mass_mₑ": 13, "effective_density_of_valence_states_at_300_K_per_cm3": 1.1e+21, "distance_to_the_next_valence_band_of_its_spin_eV": 0.0}, "structure": {"cell": {"a": 6.902, "b": 7.024, "c": 9.104, "beta": 110.13}, "sites": [["Rb", "2e", 0.1921, 0.25, 0.0327], ["Tl", "2e", 0.3015, 0.25, 0.5825], ["Mn", "2e", 0.7949, 0.25, 0.2284], ["Cl", "2e", 0.5628, 0.25, 0.3634], ["Cl", "2e", 0.6356, 0.25, 0.952], ["Cl", "4f", -0.0279, 0.4932, 0.7087]], "relaxed_in": "r²SCAN+U+rVV10 (U = 1.7 eV on Mn)", "starting_structure": "a calculated one from the Alexandria database"}, "ground_state": {"method": "r²SCAN+U+rVV10", "program": "dft", "energy_above_hull_meV_per_atom": 59, "magnetic_order": "antiferromagnetic"}, "notes_on_the_results": {"notes": ["The magnetic cell is twice as large as the crystal's primitive cell. That folds the bands, so the next band can be the same one, brought from another wavevector."], "on_the_method": {"known_error": "We have no test on magnets or on bands as narrow as its holes', whose masses depend strongly on the functional and the U, and whose real carriers often hop as small polarons."}}, "run_times": {"this_property": ["r²SCAN+U+rVV10 single point with band energies, 8 runs (28 atoms, 48 k-points, spin-polarised): from 25 s (bands at 1 k-point) to 2.5 min (bands at 262 k-points) on 16 vCPUs (AMD EPYC), summing to 12 min.", "BoltzTraP2, band interpolation and Boltzmann transport (28 atoms, 24 bands, 506 irreducible k-points): 6 s on 4 vCPUs (Intel Xeon).", "Together these used 3.2 vCPU-hours."]}}